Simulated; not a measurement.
{"formula": "Sr3V2O7", "space_group": "I4/mmm", "property": "a calculation that gave no result", "of": {"calculation": "the vibrations' shifts with pressure"}, "method": {"name": "the vibrations' shifts with pressure, for the crystal as relaxed in r²SCAN+U (U = 1 eV on V)", "program": "dft"}, "notes": ["The remaining notes are on the crystal's structure and ground state.", "The measured crystal that matches it was made under high pressure, and may be only metastable at normal pressure.", "r²SCAN+U can choose the wrong magnetic order, or give one to a crystal that really has none.", "A U can give moments to a compound with one d electron that really has none, as it does the metal SrVO₃, and VO₂, whose ions really pair."], "caution": "The crystal's structure or ground state is in some doubt; see the notes after the results.", "structure": {"cell": {"a": 3.917, "c": 19.705}, "sites": [["Sr", "2a", 0, 0, 0], ["Sr", "4e", 0, 0, 0.1803], ["V", "4e", 0, 0, 0.4025], ["O", "2b", 0, 0, 0.5], ["O", "4e", 0, 0, 0.3083], ["O", "8g", 0, 0.5, 0.0953]], "relaxed_in": "r²SCAN+U (U = 1 eV on V)", "starting_structure": "a measured one from the Crystallography Open Database"}, "ground_state": {"method": "r²SCAN+U", "program": "dft", "energy_above_hull_meV_per_atom": 7, "magnetic_order": "antiferromagnetic", "kind_of_order_is_decided_in_this_method": false}, "notes_on_the_results": {"notes": ["The force constants of the relaxed, squeezed and stretched cells couldn't all be had. The electrons, or their response, did not reach self-consistency.", "The remaining notes are on the crystal's structure and ground state.", "The magnetic order is undecided, since a last start reached a state below the one that is given, and no other orders were tried there.", "Against the structure on which the magnetic orders were first compared, the lowest one's relaxation strains the crystal by up to 1.9% and shifts atoms by up to 0.07 Å.", "Relaxed from bonds that are long and short in turn from ion to ion, which the starting structure's symmetry forbids, the crystal reaches a state with parallel spins that lies 43 meV per V below the state that is given, with a gap of about 0.6 eV. That shifts atoms by up to 0.07 Å, and the gain includes any tilts or other moves that come with it. So it would distort, and the values are the undistorted crystal's."]}, "run_times": {"this_calculation": ["r²SCAN+U relaxation in a fixed cell, 6 runs (24 atoms, 189 k-points, spin-polarised): from 17 s (3 steps) to 48 s (6 steps) on 16 vCPUs (AMD EPYC), summing to 2.9 min.", "r²SCAN+U finite-difference Γ-point phonons with their ground state, with its SCF unconverged, 2 runs (24 atoms, 189 k-points, spin-polarised): 12 min to 3.8 h each on 16 vCPUs (AMD EPYC).", "Together these used 64 vCPU-hours."]}}